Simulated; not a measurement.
{"material": "amorphous SiO₂/largely crystalline HfO₂ with an oxide layer of 75% Ta and 25% Gd", "family": "dipole layers between amorphous silica and largely crystalline hafnia", "design": {"dopant": "Gd", "codopant": "Ta", "share": 75}, "added_cations_1e14_per_cm2": {"Gd": 1.81, "Ta": 5.44}, "method": "Learned potentials made this structure. NEP89 quenched the two films, and PET-MAD relaxed them, and then, with every mass set to 25 u, melted the middle of the stack at 5000 K, held it at 3200 K for 4.5 ps, cooled it to 1400 K in 9 ps and then to 100 K, and relaxed it. r²SCAN in VASP at 420 eV (PAW, Γ point, dipole correction) then relaxed it for up to 12 steps, towards 0.12 eV/Å. Atoms tagged 0 stayed where the potentials put them, and those tagged 2 moved as one body. A threshold shift is the vacuum step of a blank, which is the same stack with a layer of HfO₂, less this stack's. The learned potential is poor for open 4f shells, so it melted Y in place of Gd, and only the DFT relaxation tells the two apart. There Gd is trivalent, with its 4f electrons held in the core, so their levels are left out of the gap. Our DFT code has no PAW file of Eu, Gd or Yb with 4f in the core, so VASP calculated these cells. The undoped ones are our DFT code's.", "check_against_measurements": "This method missed its check: for six elements, differences between mean shifts were 0.32 V off, where 0.25 was allowed and predicting no change gives 0.44. That supports a large change's direction, and not its size. The other quantities are unchecked. Measured with Gd alone, in other stacks: about −0.35 V from a cap of unknown dose, though +0.11 V without the gate's silicon overlayer (Caraveo-Frescas et al., Applied Physics Letters, 2012).", "limits": "There is no silicon channel, gate metal or fixed charge, and the layer was put at the interface by hand. The potentials have no explicit long-range electrostatics. PET-MAD's energies favour large dipoles more than r²SCAN's do, so it probably exaggerates differences between layers. The slab's free faces can set its gap. The melt's height is fixed by an assumed volume for each oxide, which the added thickness mostly repeats.", "note": "This is one small glass. Its step scatters from glass to glass by 0.6 to 1.2 V, depending on the layer, so only the mean of many is a prediction. A state's shares are of its weight inside VASP's PAW spheres, and another division would give other shares.", "zero_of_the_shifts": "The blank only adds HfO₂ to HfO₂, which should shift nothing, yet its vacuum step lies 0.26 ± 0.05 V from that of the stack with no layer, for an unknown cause. So the zero of these shifts is unsure by about that much, and those from the blank were mostly more negative than the measured ones. This layer's mean shift is negative from the blank and positive from the stack with no layer, so the calculation doesn't show which way it moves a threshold.", "threshold_shift_of_all_cells_V": {"mean": -0.2, "standard_error": 0.069, "cells": 125, "mean_from_the_stack_with_no_layer": 0.067}, "r2SCAN": {"vacuum_step_hafnia_less_silica_eV": -0.903, "slab_gap_eV": 3.994, "highest_filled_state_shares": {"O": 0.91, "Si": 0.0, "Hf": 0.08, "Gd": 0.0, "Ta": 0.01}, "lowest_empty_state_shares": {"O": 0.16, "Si": 0.01, "Hf": 0.12, "Gd": 0.01, "Ta": 0.72}, "threshold_shift_V": -0.103, "largest_force_left_eV_per_angstrom": 0.887, "dopants": {"Gd": {"effective_coordination_number": 5.17, "oxygen_bond_angstrom": 2.3, "share_of_its_oxygens_on_Si": 0.42, "share_of_its_oxygens_on_Hf": 0.67}, "Ta": {"effective_coordination_number": 4.82, "oxygen_bond_angstrom": 1.933, "share_of_its_oxygens_on_Si": 0.19, "share_of_its_oxygens_on_Hf": 0.69}}, "Si_O_Si_bridges": 42, "oxygens_on_one_Si": 12, "O_O_bonds": 0}, "structure_from_the_learned_potentials": {"cell_angstrom": [10.5, 10.5, 30.0], "elements": "O Si O Si O O O O O O Si O Si O O O O Si O Si O O O Si O O Si O O O O Si Si Si O O Si O Si O O O O O O O Si Si Si O Si O Si Si O Si O O O O Si O Si Si O O O O O O Si O O Hf O O Hf Hf Hf Hf O Hf O O Hf O Hf Hf Hf Hf O Hf O O O Hf O O Hf Hf O O O O O O O O O O O Hf Hf O O O O O Hf O Hf Hf O Hf Hf O O O Hf O O O O O O O Hf O O O O O O O Gd O O Ta O O O O O Ta O Ta O Ta O O Ta O O Gd O O O O Ta O", "tags": "01110011101001001010010001100110000011100011000111010000011110111111101121121222211212222111122112211222212212121121222121121112222112111112121111111111111111111111111111", "positions_angstrom": [[3.092, 1.121, 7.85], [10.292, 1.864, 14.401], [5.382, 5.847, 9.932], [5.453, 9.678, 10.798], [2.183, 6.984, 6.059], [3.866, 6.94, 8.099], [1.616, 1.965, 10.06], [9.037, 8.294, 10.464], [2.097, 9.794, 14.965], [9.058, 6.115, 8.768], [3.082, 9.889, 10.896], [5.565, 9.463, 7.692], [1.804, 0.98, 8.815], [0.062, 6.284, 10.766], [3.583, 2.873, 6.036], [0.832, 9.074, 6.697], [9.246, 3.786, 10.857], [8.568, 6.41, 7.258], [2.073, 10.049, 9.64], [7.041, 9.083, 8.253], [3.903, 4.361, 8.333], [1.056, 2.507, 15.173], [1.005, 6.893, 8.37], [4.42, 4.039, 6.819], [9.868, 6.897, 6.368], [6.44, 9.986, 12.083], [4.271, 3.767, 12.527], [9.535, 0.22, 5.689], [8.294, 2.97, 8.319], [1.054, 3.777, 11.989], [4.194, 8.626, 10.926], [8.001, 0.454, 6.222], [0.483, 0.132, 6.424], [3.167, 1.306, 6.245], [6.786, 10.088, 5.484], [8.024, 4.979, 6.635], [1.221, 5.971, 9.671], [7.718, 6.064, 11.071], [6.63, 9.377, 13.602], [7.524, 7.674, 7.5], [7.779, 2.079, 6.043], [0.487, 0.898, 7.871], [6.696, 9.22, 9.838], [9.544, 7.076, 15.833], [7.997, 10.326, 7.751], [5.934, 3.531, 7.025], [3.774, 6.914, 6.455], [8.207, 2.871, 9.962], [1.9, 3.43, 10.659], [0.125, 0.463, 13.529], [7.532, 3.424, 6.967], [5.45, 8.356, 13.88], [3.947, 5.738, 9.206], [5.308, 9.598, 6.095], [4.627, 8.132, 5.743], [0.841, 7.464, 6.846], [4.285, 0.281, 5.677], [3.483, 3.455, 11.114], [4.394, 0.437, 10.691], [9.565, 2.795, 13.286], [9.974, 4.022, 12.3], [4.343, 5.45, 5.991], [9.037, 6.702, 10.283], [6.411, 5.068, 10.897], [6.788, 3.622, 10.284], [2.241, 9.955, 12.274], [1.301, 4.357, 9.443], [2.75, 6.146, 10.236], [8.356, 1.356, 10.474], [1.712, 0.873, 5.612], [1.29, 9.747, 13.602], [5.587, 4.716, 12.265], [3.704, 3.002, 22.509], [2.854, 5.072, 15.234], [3.201, 7.025, 14.889], [8.905, 8.249, 24.464], [3.23, 6.461, 20.338], [10.202, 2.998, 24.092], [2.29, 8.25, 22.991], [4.954, 2.998, 24.093], [6.425, 9.998, 22.702], [2.96, 9.784, 16.806], [10.191, 2.767, 17.739], [8.954, 6.497, 22.506], [8.494, 9.829, 20.39], [8.904, 1.251, 24.464], [10.201, 6.497, 24.092], [10.203, 9.997, 24.093], [7.539, 1.248, 22.988], [9.614, 6.391, 20.351], [2.589, 8.449, 20.894], [3.473, 2.796, 20.381], [1.678, 0.794, 17.472], [8.954, 9.997, 22.506], [3.656, 8.251, 24.467], [9.441, 7.212, 13.939], [7.94, 3.06, 18.97], [3.655, 4.755, 24.468], [2.289, 4.751, 22.992], [4.626, 4.599, 17.866], [3.195, 4.509, 13.429], [0.846, 4.748, 24.514], [3.655, 1.251, 24.466], [8.905, 4.75, 24.465], [1.176, 6.5, 22.703], [6.409, 5.541, 17.934], [8.955, 2.998, 22.505], [6.098, 8.247, 24.512], [10.054, 8.596, 20.072], [6.427, 2.998, 22.703], [10.241, 4.51, 20.539], [4.953, 9.997, 24.093], [9.382, 2.768, 20.333], [7.666, 8.05, 20.966], [6.097, 1.248, 24.515], [0.394, 8.396, 13.372], [1.176, 2.998, 22.705], [1.176, 10.0, 22.704], [7.54, 4.748, 22.988], [7.77, 1.367, 20.911], [2.288, 1.25, 22.992], [6.498, 6.503, 19.844], [4.605, 8.517, 16.739], [7.539, 8.249, 22.989], [4.518, 9.736, 20.471], [2.286, 1.257, 20.868], [4.777, 5.406, 15.913], [3.704, 10.0, 22.508], [4.952, 6.498, 24.092], [6.425, 6.498, 22.701], [3.705, 6.501, 22.508], [7.397, 1.063, 17.6], [3.459, 9.984, 18.839], [0.847, 8.249, 24.516], [10.027, 0.84, 19.965], [4.916, 1.276, 20.691], [6.438, 1.572, 19.329], [4.847, 5.186, 19.878], [7.752, 5.248, 20.743], [0.847, 1.248, 24.516], [2.23, 3.202, 18.803], [6.097, 4.747, 24.514], [4.954, 7.75, 20.251], [1.209, 6.558, 19.74], [1.29, 9.998, 19.741], [6.495, 10.031, 19.64], [4.234, 0.787, 16.062], [8.362, 2.578, 16.989], [1.218, 5.249, 16.408], [2.612, 4.64, 20.98], [4.779, 2.46, 13.421], [7.851, 7.37, 18.574], [9.65, 5.405, 13.116], [5.447, 1.641, 15.02], [8.368, 4.461, 16.53], [4.998, 7.308, 15.444], [1.524, 8.379, 17.507], [8.124, 6.276, 17.017], [6.45, 2.815, 15.968], [8.126, 8.756, 13.45], [1.53, 2.617, 17.178], [4.908, 2.807, 18.724], [6.594, 0.219, 14.51], [8.777, 10.082, 11.501], [9.136, 1.616, 15.514], [3.257, 3.483, 16.47], [6.961, 6.98, 15.637], [9.845, 6.07, 18.229], [1.18, 6.557, 17.826], [3.101, 6.036, 18.173]]}, "structure_after_r2SCAN": {"cell_angstrom": [10.5, 10.5, 30.0], "elements": "O Si O Si O O O O O O Si O Si O O O O Si O Si O O O Si O O Si O O O O Si Si Si O O Si O Si O O O O O O O Si Si Si O Si O Si Si O Si O O O O Si O Si Si O O O O O O Si O O Hf O O Hf Hf Hf Hf O Hf O O Hf O Hf Hf Hf Hf O Hf O O O Hf O O Hf Hf O O O O O O O O O O O Hf Hf O O O O O Hf O Hf Hf O Hf Hf O O O Hf O O O O O O O Hf O O O O O O O Gd O O Ta O O O O O Ta O Ta O Ta O O Ta O O Gd O O O O Ta O", "tags": "01110011101001001010010001100110000011100011000111010000011110111111101121121222211212222111122112211222212212121121222121121112222112111112121111111111111111111111111111", "positions_angstrom": [[3.092, 1.121, 7.85], [10.265, 1.587, 14.223], [5.379, 5.825, 9.937], [5.428, 9.626, 10.789], [2.183, 6.984, 6.059], [3.866, 6.94, 8.099], [1.596, 1.947, 10.064], [9.012, 8.272, 10.472], [2.044, 9.468, 14.862], [9.058, 6.115, 8.768], [3.039, 9.733, 10.85], [5.565, 9.463, 7.692], [1.804, 0.98, 8.815], [0.054, 6.249, 10.764], [3.583, 2.873, 6.036], [0.832, 9.074, 6.697], [9.259, 3.744, 10.806], [8.568, 6.41, 7.258], [2.054, 10.023, 9.593], [7.041, 9.083, 8.253], [3.903, 4.361, 8.333], [1.079, 2.098, 15.001], [1.005, 6.893, 8.37], [4.42, 4.039, 6.819], [9.868, 6.897, 6.368], [6.41, 9.911, 12.074], [4.27, 3.683, 12.482], [9.535, 0.22, 5.689], [8.294, 2.97, 8.319], [1.057, 3.803, 11.962], [4.202, 8.521, 10.804], [8.001, 0.454, 6.222], [0.483, 0.132, 6.424], [3.167, 1.306, 6.245], [6.786, 10.088, 5.484], [8.024, 4.979, 6.635], [1.21, 5.952, 9.664], [7.717, 6.036, 11.079], [6.588, 9.328, 13.598], [7.524, 7.674, 7.5], [7.779, 2.079, 6.043], [0.487, 0.898, 7.871], [6.678, 9.226, 9.823], [9.705, 6.812, 15.864], [7.997, 10.326, 7.751], [5.934, 3.531, 7.025], [3.774, 6.914, 6.455], [8.193, 2.835, 9.953], [1.897, 3.422, 10.64], [0.073, 0.178, 13.364], [7.532, 3.424, 6.967], [5.494, 8.192, 13.789], [3.947, 5.738, 9.206], [5.308, 9.598, 6.095], [4.627, 8.132, 5.743], [0.841, 7.464, 6.846], [4.285, 0.281, 5.677], [3.489, 3.426, 11.056], [4.313, 0.353, 10.78], [9.621, 2.565, 13.104], [9.961, 3.929, 12.268], [4.343, 5.45, 5.991], [9.033, 6.683, 10.289], [6.407, 5.043, 10.902], [6.788, 3.608, 10.271], [2.141, 9.592, 12.183], [1.306, 4.34, 9.408], [2.739, 6.13, 10.228], [8.309, 1.32, 10.453], [1.712, 0.873, 5.612], [1.198, 9.407, 13.521], [5.582, 4.656, 12.265], [3.758, 2.523, 22.296], [2.907, 4.881, 15.21], [3.296, 6.84, 14.874], [8.959, 7.77, 24.25], [3.285, 6.002, 20.104], [10.256, 2.519, 23.878], [2.344, 7.771, 22.778], [5.008, 2.519, 23.88], [6.479, 9.519, 22.488], [3.028, 9.356, 16.628], [10.231, 2.319, 17.547], [9.008, 6.018, 22.292], [8.509, 9.322, 20.154], [8.958, 0.772, 24.25], [10.256, 6.018, 23.878], [10.257, 9.518, 23.879], [7.593, 0.769, 22.775], [9.755, 5.82, 20.276], [2.618, 7.959, 20.688], [3.499, 2.323, 20.177], [1.697, 0.333, 17.298], [9.008, 9.518, 22.293], [3.71, 7.772, 24.254], [9.198, 7.015, 14.016], [7.98, 2.611, 18.824], [3.709, 4.276, 24.254], [2.343, 4.272, 22.779], [4.739, 4.181, 17.647], [3.186, 4.407, 13.391], [0.9, 4.269, 24.3], [3.709, 0.772, 24.253], [8.959, 4.271, 24.251], [1.231, 6.021, 22.489], [6.513, 5.176, 17.718], [9.009, 2.519, 22.292], [6.152, 7.768, 24.298], [10.056, 8.088, 19.899], [6.481, 2.519, 22.49], [10.324, 3.951, 20.365], [5.007, 9.518, 23.879], [9.412, 2.229, 20.155], [7.654, 7.611, 20.766], [6.152, 0.769, 24.301], [0.22, 8.111, 13.38], [1.23, 2.519, 22.491], [1.23, 9.521, 22.49], [7.594, 4.269, 22.775], [7.797, 0.885, 20.711], [2.343, 0.77, 22.779], [6.563, 6.147, 19.624], [4.821, 8.245, 16.595], [7.593, 7.77, 22.775], [4.555, 9.293, 20.275], [2.316, 0.793, 20.672], [4.873, 5.133, 15.759], [3.758, 9.52, 22.295], [5.007, 6.018, 23.878], [6.479, 6.019, 22.488], [3.759, 6.022, 22.294], [7.28, 0.748, 17.333], [3.529, 9.556, 18.633], [0.901, 7.77, 24.302], [10.014, 0.33, 19.738], [4.943, 0.818, 20.488], [6.459, 1.123, 19.137], [4.916, 4.839, 19.585], [7.828, 4.857, 20.482], [0.901, 0.768, 24.302], [2.304, 2.733, 18.582], [6.152, 4.268, 24.3], [4.994, 7.325, 20.066], [1.257, 6.046, 19.534], [1.318, 9.512, 19.52], [6.509, 9.603, 19.432], [4.092, 0.487, 15.976], [8.34, 2.273, 16.838], [1.168, 4.885, 16.234], [2.722, 4.187, 20.764], [4.752, 2.354, 13.345], [7.693, 7.185, 18.238], [9.533, 5.243, 13.14], [5.24, 1.56, 15.035], [8.454, 4.131, 16.36], [5.127, 7.021, 15.288], [1.567, 8.006, 17.411], [8.17, 5.98, 16.872], [6.289, 2.678, 16.052], [8.107, 8.769, 13.507], [1.56, 2.151, 16.98], [4.96, 2.417, 18.585], [6.403, 0.17, 14.486], [8.799, 10.08, 11.561], [9.052, 1.385, 15.279], [3.336, 3.14, 16.236], [7.234, 6.558, 15.163], [9.754, 5.719, 18.162], [1.114, 6.19, 17.63], [3.09, 5.613, 17.894]]}, "run_times": ["melt and quench of 2 cells with the learned potential PET-MAD, 64 runs (170 atoms): 2,797 to 6,468 s each on 4 vCPUs (AMD EPYC, Intel Xeon).", "r²SCAN relaxation in VASP, 127 runs (170 atoms): 1,144 to 11,300 s each on 16 vCPUs (AMD EPYC, Intel Xeon).", "HSE06 single point in VASP, 4 runs (170 atoms): 1,618 to 2,633 s each on 16 vCPUs (AMD EPYC)."]}